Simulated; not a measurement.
{"formula": "NiMn2S4", "space_group": "Fd-3m", "property": "Bader charges", "method": {"name": "r²SCAN, with Bader's analysis of the density", "program": "our DFT code", "known_error": "In our tests on over 100 crystals, our DFT code's and VASP's mean charges of an element differed by 0.01 e in the median, and by about 0.3 e at most, in perchlorates, where our DFT code's match a calculation with all the electrons."}, "notes": ["A Bader charge is not an oxidation state: in a salt it's usually smaller, and in an alloy it also counts how the atoms share the space.", "Our own script averages the atoms' charges, and gives any maximum of the density on a bond between two like atoms of a non-metal or metalloid to those atoms.", "Electrons between the atoms, as in an electride, count as an atom's unless the density has a maximum there.", "The remaining notes are on the crystal's structure and ground state.", "Without a U, r²SCAN can turn an insulating sulfide or selenide with moments into a metal, as r²SCAN did GaV₄S₈ in our tests, though most such metals had no gap in HSE06 either.", "r²SCAN can give a metal moments that are too large, or that the real one lacks, and can choose the wrong order."], "caution": "The crystal's structure or ground state is in some doubt; see the notes after the results.", "structure": {"origin_choice": 2, "cell": {"a": 9.809}, "sites": [["Ni", "8a", 0.125, 0.125, 0.125], ["Mn", "16d", 0.5, 0.5, 0.5], ["S", "32e", 0.2543, 0.2543, 0.2543]], "relaxed_in": "r²SCAN", "starting_structure": "a calculated one, made by putting other elements into a structure from the Materials Project or the Crystallography Open Database and relaxing it with the learned potential PET-OMat"}, "values": {"mean_charges_e": {"Ni": 0.65, "Mn": 1.32, "S": -0.82}, "mean_basin_volumes_Å3": {"Ni": 12.7, "Mn": 9.6, "S": 21.5}}, "ground_state": {"method": "r²SCAN", "program": "our DFT code", "energy_above_hull_meV_per_atom": 3, "magnetic_order": "ferrimagnetic"}, "notes_on_the_results": {"notes": ["The remaining notes are on the crystal's structure and ground state.", "Learned potentials relaxed some other structures of this formula and put them higher, and DFT didn't calculate them, so one may still be lower."]}, "run_times": {"this_property": ["Our DFT code, r²SCAN single point with Bader charges (14 atoms, 7×7×7 k-mesh, spin-polarised): 67 s on 4 vCPUs (AMD EPYC)."]}}